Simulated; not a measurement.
{"formula": "La2Cu2SnGe", "space_group": "P-6m2", "property": "Bader charges", "method": {"name": "r²SCAN, with Bader's analysis of the density", "program": "our DFT code", "known_error": "In our tests on over 100 crystals, our DFT code's and VASP's mean charges of an element differed by 0.01 e in the median, and by about 0.3 e at most, in perchlorates, where our DFT code's match a calculation with all the electrons."}, "notes": ["Sites are numbered by element in the order of the structure's list, and are given only where an element's atoms differ by 0.05 e or more.", "A Bader charge is not an oxidation state: in a salt it's usually smaller, and in an alloy it also counts how the atoms share the space.", "Our own script averages the atoms' charges, and gives any maximum of the density on a bond between two like atoms of a non-metal or metalloid to those atoms.", "Electrons between the atoms, as in an electride, count as an atom's unless the density has a maximum there.", "The values leave out spin–orbit coupling."], "structure": {"cell": {"a": 4.437, "c": 8.323}, "sites": [["La", "2g", 0, 0, 0.2397], ["Cu", "1c", "1/3", "2/3", 0], ["Cu", "1f", "2/3", "1/3", 0.5], ["Sn", "1d", "1/3", "2/3", 0.5], ["Ge", "1e", "2/3", "1/3", 0]], "relaxed_in": "r²SCAN", "starting_structure": "a calculated one from the Open Quantum Materials Database"}, "values": {"mean_charges_e": {"La": 1.55, "Cu": -0.44, "Sn": -0.99, "Ge": -1.21}, "charges_of_unlike_sites_e": {"Cu1": -0.38, "Cu2": -0.51}, "mean_basin_volumes_Å3": {"La": 23.2, "Cu": 18.8, "Sn": 30.6, "Ge": 27.3}}, "ground_state": {"method": "r²SCAN", "program": "our DFT code", "energy_above_hull_meV_per_atom": 18, "magnetic_order": "none"}, "run_times": {"this_property": ["Our DFT code, r²SCAN single point with Bader charges (6 atoms, 726 k-points): 28 s on 4 vCPUs (AMD EPYC)."]}}